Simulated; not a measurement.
{"formula": "SrCa2Ge4", "space_group": "Immm", "property": "relaxed structure and formation energy", "method": {"name": "r²SCAN", "program": "dft", "known_error": "On alloys and other crystals with few anions or none in our tests, it missed measured formation enthalpies by 0.05 eV per atom and volumes by 1.5% on average. Its competing phases and elements may have used any of our builds. Put on one zero, their energies agreed within 0.13 meV per atom in nine of ten, but about one magnetic run in fifty ended in another state."}, "notes": ["A learned potential took the relaxation's first steps, and DFT finished it. No distortion of lower symmetry was looked for, except any that an order of spins or orbitals brings, so the crystal may be unstable against one.", "The hull is built from a list of measured and predicted phases of these elements, in the same method. Most of those were relaxed by a learned potential and then loosely by DFT, which in a few left the potential's cell as it was.", "The states at the Fermi level are averaged over about 0.1 eV.", "A label such as Ge1 counts that element's sites, in the structure's order.", "The formation energy is relative to fcc Sr (ferromagnetic in r²SCAN, unlike the real metal; the moments lower that metal by about 8 meV per Sr atom), fcc Ca and diamond Ge.", "Our list of phases has no other structure of this formula, so none was compared."], "values": {"formation_energy_eV_per_atom": -0.645, "energy_above_hull_meV_per_atom": 33, "cohesive_energy_eV_per_atom": 3.71, "band_gap_eV": 0.0, "states_at_fermi_level_per_eV_per_atom": 0.37, "unenhanced_sommerfeld_coefficient_mJ_per_K2_per_mol_of_atoms": 0.87, "density_g_per_cm3": 4.36, "volume_Å3_per_atom": 24.93, "magnetic_order": "none", "dimensions_of_bonding": 3, "is_polar": false, "nearest_neighbours_Å": {"Ge–Ge": 2.54, "Ca–Ge": 3.05, "Sr–Ge": 3.35}, "neighbours": {"Sr": "12 Ge (8 at 3.35 and 4 at 3.67 Å), 4 Ca at 3.96 Å and 2 Sr at 4.06 Å", "Ca": "7 Ge (1 at 3.05, 2 at 3.10 and 4 at 3.12 Å), 2 Sr at 3.96 Å and 6 Ca (4 at 3.97 and 2 at 4.06 Å)", "Ge1": "3 Ge (2 at 2.54 and 1 at 2.67 Å), 2 Ca at 3.10 Å and 4 Sr at 3.35 Å", "Ge2": "2 Ge at 2.54 Å (106° apart), 5 Ca (1 at 3.05 and 4 at 3.12 Å) and 2 Sr at 3.67 Å"}, "lowest_mixture_of_other_formulas": [{"formula": "CaGe", "space_group": "Cmcm", "share_of_atoms": 0.571, "formation_energy_eV_per_atom": -0.757, "structure_is_from": "the Materials Project"}, {"formula": "SrGe2", "space_group": "P-3m1", "share_of_atoms": 0.429, "formation_energy_eV_per_atom": -0.572, "structure_is_from": "the Materials Project"}], "energy_above_that_mixture_meV_per_atom": 33}, "structure": {"cell": {"a": 4.063, "b": 4.619, "c": 18.599}, "sites": [["Sr", "2a", 0, 0, 0], ["Ca", "4j", 0.5, 0, 0.1827], ["Ge", "4i", 0, 0, 0.4283], ["Ge", "4j", 0.5, 0, 0.3464]], "relaxed_in": "r²SCAN", "before_relaxation": {"source": "a calculated one from the Alexandria database", "space_group": "Immm", "cell": {"a": 4.13, "b": 4.618, "c": 18.694}, "sites": [["Sr", "2a", 0, 0, 0], ["Ca", "4j", 0.5, 0, 0.1828], ["Ge", "4i", 0, 0, 0.4286], ["Ge", "4j", 0.5, 0, 0.3466]]}}, "notes_on_the_results": {"notes": ["The relaxed crystal is itself among the listed phases, one from Alexandria.", "No moments survive from a start with parallel spins."]}, "run_times": {"relaxation_and_ground_state": ["The learned potential PET-MAD, first guess at the structure, which DFT may not use (7 atoms): 18 s on 4 vCPUs (AMD EPYC).", "r²SCAN single point, 4 runs (7 atoms): from 10 s (240 k-points, light settings) to 17 s (512 k-points) on 4 vCPUs (AMD EPYC), summing to 54 s.", "r²SCAN relaxation, 2 runs (7 atoms): 11 s (243 k-points, 6 steps) and 12 s (512 k-points, 5 steps) on 16 vCPUs (AMD EPYC).", "r²SCAN single point with band energies (7 atoms, 320 k-points, bands at 239 k-points): 13 s on 16 vCPUs (AMD EPYC).", "Together these used 14 vCPU-minutes."]}}